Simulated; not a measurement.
{"formula": "Fr3Mn2O8", "space_group": "R-3m", "property": "magnetocrystalline anisotropy and orbital moments", "method": {"name": "r²SCAN with spin–orbit coupling, by second variation with a local stand-in for r²SCAN's exchange–correlation kernel in the spins' response", "program": "dft", "known_error": "On 20 ferromagnetic metals in our tests, given their measured structures and orders, it had the measured easy direction for 15 and the anisotropy constant within a factor of two for 10, but another order can reverse its sign."}, "notes": ["These values belong to the calculated collinear order, which may well not be the real one, and another order would have others.", "The finest k-mesh has 1,152 points, with 151 empty bands and a smearing of 0.1 eV.", "The remaining notes are on the crystal's structure and ground state.", "Nearly all the compounds of Fr from which the hull is built are copies of like elements' compounds, so a missing competing phase is likelier than usual.", "r²SCAN+U can choose the wrong magnetic order, or give one to a crystal that really has none."], "caution": "The crystal's structure or ground state is in some doubt; see the notes after the results.", "structure": {"cell": {"a": 6.298, "c": 23.663}, "sites": [["Fr", "3a", 0, 0, 0], ["Fr", "6c", 0, 0, 0.2068], ["Mn", "6c", 0, 0, 0.4095], ["O", "6c", 0, 0, 0.3414], ["O", "18h", 0.1401, 0.8599, 0.5676]], "relaxed_in": "r²SCAN+U (U = 1.7 eV on Mn)", "starting_structure": "a guess, made by putting other elements into another crystal's structure, with its cell estimated from like compounds, by learned potentials and a fit to DFT's volumes"}, "values": {"anisotropy_constant_MJ_per_m3": null}, "ground_state": {"method": "r²SCAN+U", "program": "dft", "energy_above_hull_meV_per_atom": 27, "magnetic_order": "ferromagnetic", "kind_of_order_is_decided_in_this_method": false}, "notes_on_the_results": {"notes": ["None of the figures below is given as a value, since it is an oxide or a halide that comes out as a metal, which is often false and then spoils the anisotropy.", "Spin–orbit coupling is added to the collinear state by second variation. In r²SCAN the spin moments within atomic spheres are Mn 0.41 μB. This calculation leaves out the U, so its moments and gap differ from the ground state's.", "The easiest direction comes out as [−0.04 0.04 1]. Spins along [1 −1 0.01] cost 0.291 meV per magnetic atom more, and along [110], the hardest, 0.305. The barrier between the first two is K = 0.345 MJ/m³, to within about 0.019 from the k-points and their smearing. The order has less symmetry than the crystal, and these directions are for one of its domains.", "Orbital moments within atomic spheres, in second variation, with the spins along [−0.04 0.04 1] and then along [1 −1 0.01], and positive where parallel to the atom's spin: Mn −0.007 and −0.008 μB.", "The remaining notes are on the crystal's structure and ground state.", "The magnetic order is undecided, since the lowest states are too close to rank with confidence.", "In its magnetic order, a distortion strains the crystal by up to 0.5% and shifts atoms by up to 0.03 Å, which is averaged out in the structure that is given.", "The crystal comes out as a metal with its U, which suits insulators: a U favours moments, and an order of charges or orbitals that would open a gap can be missed."]}, "run_times": {"this_property": ["r²SCAN single point with force-theorem magnetic anisotropy, 2 runs (13 atoms, 144 k-points, spin-polarised): 69 s and 3.3 min (1,152-point k-mesh for the non-self-consistent bands) on 16 vCPUs.", "pymatgen, Ewald sums of magnetic dipoles: 1 s on 4 vCPUs (AMD EPYC).", "Together these used 71 vCPU-minutes."]}}